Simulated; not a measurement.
{"formula": "LaPt2Zn2", "space_group": "I4/mmm", "property": "relaxed structure and formation energy", "method": {"name": "r²SCAN", "program": "our DFT code", "known_error": "On alloys and other crystals with few anions or none in our tests, it missed measured formation enthalpies by 0.05 eV per atom and volumes by 1.5% on average. Its competing phases and elements may have used any of our builds. Put on one zero, their energies agreed within 0.13 meV per atom in nine of ten, but about one magnetic run in fifty ended in another state."}, "notes": ["A learned potential took the relaxation's first steps, and DFT finished it. No distortion of lower symmetry was looked for, except any that an order of spins or orbitals brings, so the crystal may be unstable against one.", "The values with spin–orbit coupling rest on a further run, with no atom moved. All the others leave it out. In our tests on six compounds, our DFT code and VASP differed by 0.01 eV per atom on average in the coupling's effect on the formation energy.", "The hull is built from a list of measured and predicted phases of these elements, in the same method. Most of those were relaxed by a learned potential and then loosely by DFT, which in a few left the potential's cell as it was.", "In our tests the cohesive energies of 22 transition metals missed by 0.4 eV per atom on average, and a compound carries its elements' errors in proportion.", "The states at the Fermi level are averaged over about 0.1 eV.", "The formation energy is relative to double hcp La, fcc Pt and hcp Zn.", "Our list of phases has no other structure of this formula, so none was compared."], "structure": {"cell": {"a": 4.04, "c": 11.887}, "sites": [["La", "2a", 0, 0, 0], ["Pt", "4e", 0, 0, 0.3851], ["Zn", "4d", 0, 0.5, 0.25]], "relaxed_in": "r²SCAN", "before_relaxation": {"source": "a calculated one from the Open Quantum Materials Database", "space_group": "I4/mmm", "cell": {"a": 4.033, "c": 12.142}, "sites": [["La", "2a", 0, 0, 0], ["Pt", "4e", 0, 0, 0.3873], ["Zn", "4d", 0, 0.5, 0.25]]}}, "values": {"formation_energy_eV_per_atom": -0.898, "energy_above_hull_meV_per_atom": 0, "cohesive_energy_eV_per_atom": 4.54, "band_gap_eV": 0.0, "states_at_fermi_level_per_eV_per_atom": 0.4, "unenhanced_sommerfeld_coefficient_mJ_per_K2_per_mol_of_atoms": 0.95, "density_g_per_cm3": 11.29, "volume_Å3_per_atom": 19.4, "magnetic_order": "none", "formation_energy_with_spin_orbit_eV_per_atom": -0.87, "band_gap_with_spin_orbit_eV": 0.0, "states_at_fermi_level_with_spin_orbit_per_eV_per_atom": 0.41, "dimensions_of_bonding": 3, "is_polar": false, "nearest_neighbours_Å": {"Pt–Zn": 2.58, "La–Pt": 3.17}, "neighbours": {"La": "8 Pt at 3.17 Å and 8 Zn at 3.59 Å", "Pt": "4 Zn at 2.58 Å, 1 Pt at 2.73 Å and 4 La at 3.17 Å", "Zn": "4 Pt at 2.58 Å, 4 Zn at 2.86 Å and 4 La at 3.59 Å"}, "lowest_mixture_of_other_formulas": [{"formula": "LaPt3Zn2", "space_group": "P6/mmm", "share_of_atoms": 0.4, "formation_energy_eV_per_atom": -0.927, "structure_is_by_analogy": true}, {"formula": "La3Pt4Zn4", "space_group": "Immm", "share_of_atoms": 0.367, "formation_energy_eV_per_atom": -0.963, "structure_is_from": "the Materials Project"}, {"formula": "LaPt2Zn4", "space_group": "P4_2/mnm", "share_of_atoms": 0.233, "formation_energy_eV_per_atom": -0.74, "structure_is_from": "Alexandria"}], "energy_above_that_mixture_meV_per_atom": -1}, "notes_on_the_results": {"notes": ["The relaxed crystal is itself among the listed phases, one from OQMD.", "No lower state came from starting with parallel spins."]}, "run_times": {"relaxation_and_ground_state": ["The learned potential PET-MAD, first guess at the structure, which DFT may not use (5 atoms): 12 s on 4 vCPUs (AMD EPYC).", "Our DFT code, r²SCAN single point, 5 runs (5 atoms): from 7 s (100 k-points, spin-polarised) to 10 s (400 k-points, spin-polarised, light settings) on 4 vCPUs (AMD EPYC), summing to 43 s.", "Our DFT code, r²SCAN relaxation (5 atoms, 400 k-points, 6 steps): 14 s on 4 vCPUs (AMD EPYC).", "Our DFT code, r²SCAN single point with band energies (5 atoms, 512 k-points, bands at 187 k-points): 14 s on 4 vCPUs (AMD EPYC).", "Our DFT code, r²SCAN single point with density of states (5 atoms, 243 k-points, 1,944-point k-mesh for the density of states): 10 s on 4 vCPUs (AMD EPYC).", "Our DFT code, r²SCAN+SOC single point with density of states (5 atoms, 243 k-points, 1,944-point k-mesh for the density of states): 12 s on 16 vCPUs (AMD EPYC).", "Together these used 9.4 vCPU-minutes."]}}